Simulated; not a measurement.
{"material": "amorphous Al₉₂Zr₈ oxide", "family": "amorphous high-κ oxides", "design": {"base": "Al", "second": "Zr", "second_percent": 8, "third": null, "third_percent": 0, "fourth": null, "fourth_percent": 0, "nitrogen": 0}, "nominal_atomic_percent": {"Al": 36.22, "O": 60.63, "Zr": 3.15}, "method": "One cell of this glass, which learned potentials quenched from the melt and DFT then relaxed. One cell's values scatter about the glass's. Springs kept the hot anions from pairing. So fast a quench leaves more disorder than a real glass has, and the composition may really crystallise or unmix. VASP then calculated the cells in r²SCAN+rVV10 at one k-point, without spin. A cell counts as relaxed if no force is over 0.15 eV/Å. A learned potential proposes how the ions follow a strain or a field, and directions in which it slides are pinned. That can leave one cell's modulus a fifth too high. The moduli are Voigt's averages, an upper bound. Neighbours are counted within 1.32 times the cation's usual distance to its three nearest anions, and their means are over the cations. The mean bond length averages each kind of bond's median. The formation energy is from the elements' crystals and molecules, whose runs had their own cutoff and k-meshes, with no correction. The electrons' responses are plain r²SCAN's. The spectrum is of independent electrons on a finer mesh, with the empty bands raised by HSE06's shift. Tauc's line is fitted where α is 30,000 to 200,000 per cm, and no gap is given where it ends well below the cells' lowest transitions. The index is at 633 nm, from ε∞ in a finite field, with that spectrum's dispersion.", "check_against_measurements": {"summary": "Against measurements on dense films and bulk glasses of oxides and oxynitrides, this method's mean error, and its root-mean-square error in a change, were: density 1% low and 5% (45 cases); Young's modulus 18% low and 21% (29 cases); index 1% high and 3% (34 cases); dielectric constant κ 3% low and 37% (76 cases); Tauc gap 13% low and 23% (31 cases, and 1 with no value). Over amorphous materials of all sorts, they were 1% high and 2% for 50 bond lengths, and 1% high and 13% for 53 coordination numbers. No formation energy or thermal conductivity was compared.", "properties": {"density": {"bar": "met", "least_change_taken_as_resolved": "12%"}, "Young's modulus": {"bar": "missed, with an error in a change of 21% (23% among films), against a bar of 11% and 64% for predicting no change", "least_change_taken_as_resolved": "26%"}, "refractive index": {"bar": "missed, with an error in a change of 4.1% among films, against a bar of 3.5% and 19% for predicting no change", "least_change_taken_as_resolved": "7%"}, "dielectric constant κ": {"bar": "missed, with an error in a change of 37% (45% among films), against a bar of 15% and 90% for predicting no change", "least_change_taken_as_resolved": "57%"}, "Tauc gap": {"bar": "missed, with an error in a change of 23%, against a bar of 9% and 39% for predicting no change", "least_change_taken_as_resolved": "26%"}, "mean bond length": {"bar": "missed, with an error in a change of 2.7% among films, against a bar of 2% and 22% for predicting no change", "least_change_taken_as_resolved": "4%"}, "mean coordination number": {"bar": "missed, with an error in a change of 13% (15% among films), against a bar of 10% and 69% for predicting no change", "least_change_taken_as_resolved": "17%"}}}, "atoms_in_the_cell": {"Al": 36, "O": 60, "Zr": 3}, "density_g_per_cm3": 3.384, "youngs_modulus_gpa": 162.701, "mean_coordination": 4.744, "mean_bond_length_angstrom": 1.847, "formation_energy_ev_per_atom": -3.27, "static_dielectric_constant": 9.745, "refractive_index": 1.719, "tauc_gap_ev": 5.557, "bulk_modulus_gpa": 129.091, "shear_modulus_gpa": 63.065, "electronic_dielectric_constant": 2.904, "hse06_gap_between_levels_at_gamma_ev": 5.3, "failures": [], "structure_from_the_learned_potential": {"cubic_cell_side_angstrom": 10.274, "positions_angstrom": {"Al": [[4.059, 1.879, 3.483], [9.067, 0.062, 1.889], [6.108, 4.841, 0.159], [6.609, 2.22, 1.33], [5.851, 8.928, 8.604], [0.514, 3.958, 8.046], [9.786, 2.604, 0.377], [9.162, 7.939, 3.328], [5.048, 1.566, 9.599], [3.048, 3.764, 8.68], [7.086, 7.919, 0.895], [5.978, 0.679, 6.728], [8.848, 9.444, 9.052], [3.638, 6.219, 1.832], [10.214, 0.565, 4.67], [0.275, 1.227, 7.458], [3.153, 0.602, 7.911], [1.955, 8.184, 3.669], [7.806, 6.097, 4.855], [3.792, 6.754, 9.393], [5.529, 5.883, 7.463], [3.99, 9.589, 5.033], [8.793, 3.302, 5.609], [1.85, 2.713, 5.527], [0.48, 5.679, 4.757], [0.935, 5.359, 0.604], [1.672, 1.005, 2.217], [6.007, 4.227, 3.426], [2.748, 5.818, 6.964], [8.032, 5.044, 7.74], [4.727, 6.674, 4.449], [6.867, 8.952, 5.377], [2.684, 4.007, 3.155], [7.292, 1.755, 3.964], [7.906, 2.102, 8.512], [8.393, 5.242, 1.684]], "O": [[0.506, 7.227, 3.821], [6.632, 0.488, 5.075], [1.984, 1.484, 6.897], [3.46, 7.28, 3.29], [2.143, 5.225, 1.889], [8.233, 8.631, 1.974], [1.848, 9.72, 8.37], [7.002, 4.114, 1.853], [5.557, 3.117, 0.106], [3.593, 2.14, 8.796], [5.482, 8.215, 1.441], [2.13, 4.099, 7.118], [8.002, 3.308, 7.233], [6.246, 1.586, 8.186], [2.465, 0.315, 0.556], [3.488, 2.919, 4.748], [4.273, 6.037, 6.036], [2.459, 7.14, 8.207], [9.733, 9.697, 3.454], [8.868, 0.669, 8.099], [0.057, 1.521, 1.656], [3.129, 7.763, 0.507], [0.514, 7.04, 0.575], [7.089, 6.029, 6.553], [1.693, 4.46, 9.554], [1.854, 9.362, 2.395], [5.274, 8.347, 4.93], [8.147, 7.912, 4.854], [4.028, 5.163, 8.305], [4.3, 4.887, 3.078], [2.858, 2.418, 2.274], [8.058, 2.315, 10.263], [0.102, 10.065, 6.24], [0.091, 2.86, 6.455], [9.624, 5.185, 8.32], [4.108, 0.125, 3.456], [7.388, 6.208, 0.608], [0.182, 2.426, 8.98], [8.913, 1.743, 4.738], [9.781, 4.325, 1.01], [9.209, 5.074, 5.392], [6.256, 5.917, 4.027], [7.224, 3.491, 4.59], [1.379, 4.235, 4.348], [6.571, 5.014, 8.721], [4.589, 5.733, 0.434], [9.748, 9.805, 0.266], [9.967, 8.281, 8.4], [4.554, 10.066, 8.986], [7.276, 8.879, 9.643], [5.184, 7.359, 8.452], [7.736, 1.191, 2.334], [1.325, 6.453, 6.097], [6.662, 9.332, 7.097], [2.439, 8.827, 5.253], [8.691, 6.137, 3.132], [5.676, 2.414, 3.072], [4.282, 0.348, 6.435], [1.387, 1.371, 4.136], [5.449, 0.798, 0.896]], "Zr": [[4.088, 9.603, 1.424], [1.085, 8.366, 6.996], [1.275, 8.78, 10.266]]}}, "structure_relaxed_by_dft": {"cubic_cell_side_angstrom": 10.266, "positions_angstrom": {"Al": [[4.065, 1.874, 3.49], [9.063, 0.057, 1.888], [6.1, 4.834, 0.156], [6.605, 2.22, 1.327], [5.845, 8.919, 8.598], [0.512, 3.955, 8.035], [9.784, 2.601, 0.382], [9.154, 7.931, 3.322], [5.039, 1.561, 9.595], [3.051, 3.758, 8.684], [7.084, 7.905, 0.892], [5.971, 0.686, 6.72], [8.835, 9.437, 9.046], [3.631, 6.229, 1.824], [10.208, 0.564, 4.666], [0.271, 1.228, 7.451], [3.148, 0.597, 7.905], [1.943, 8.188, 3.66], [7.798, 6.09, 4.844], [3.788, 6.748, 9.384], [5.522, 5.876, 7.453], [3.98, 9.579, 5.034], [8.785, 3.3, 5.6], [1.854, 2.713, 5.533], [0.484, 5.671, 4.75], [0.927, 5.36, 0.6], [1.679, 1.01, 2.223], [6.0, 4.227, 3.418], [2.747, 5.807, 6.961], [8.021, 5.043, 7.734], [4.72, 6.664, 4.438], [6.861, 8.945, 5.372], [2.686, 4.011, 3.144], [7.285, 1.756, 3.958], [7.896, 2.105, 8.508], [8.389, 5.239, 1.678]], "O": [[0.505, 7.218, 3.817], [6.622, 0.49, 5.066], [1.979, 1.475, 6.895], [3.448, 7.281, 3.289], [2.14, 5.223, 1.881], [8.234, 8.621, 1.964], [1.86, 9.695, 8.371], [6.996, 4.111, 1.847], [5.546, 3.114, 0.109], [3.587, 2.133, 8.788], [5.483, 8.192, 1.455], [2.13, 4.086, 7.114], [7.997, 3.308, 7.227], [6.241, 1.58, 8.185], [2.489, 0.322, 0.556], [3.497, 2.904, 4.76], [4.268, 6.032, 6.028], [2.453, 7.13, 8.203], [9.729, 9.686, 3.454], [8.857, 0.671, 8.098], [0.064, 1.521, 1.658], [3.128, 7.75, 0.51], [0.505, 7.04, 0.587], [7.083, 6.024, 6.542], [1.689, 4.458, 9.547], [1.84, 9.354, 2.376], [5.265, 8.34, 4.927], [8.141, 7.905, 4.85], [4.02, 5.163, 8.297], [4.293, 4.892, 3.082], [2.867, 2.417, 2.279], [8.054, 2.319, 10.256], [0.1, 10.06, 6.238], [0.093, 2.857, 6.445], [9.618, 5.19, 8.304], [4.098, 0.121, 3.455], [7.383, 6.199, 0.596], [0.181, 2.427, 8.974], [8.908, 1.743, 4.726], [9.772, 4.318, 1.009], [9.204, 5.066, 5.375], [6.252, 5.916, 4.014], [7.215, 3.491, 4.586], [1.394, 4.234, 4.346], [6.56, 5.002, 8.71], [4.585, 5.731, 0.434], [9.739, 9.809, 0.263], [9.944, 8.274, 8.385], [4.549, 10.053, 8.985], [7.266, 8.873, 9.64], [5.18, 7.353, 8.445], [7.735, 1.188, 2.33], [1.326, 6.439, 6.094], [6.65, 9.328, 7.09], [2.424, 8.826, 5.245], [8.678, 6.136, 3.124], [5.676, 2.411, 3.063], [4.275, 0.345, 6.433], [1.388, 1.371, 4.133], [5.455, 0.793, 0.896]], "Zr": [[4.094, 9.591, 1.424], [1.075, 8.347, 6.992], [1.276, 8.78, 0.002]]}}, "run_times": ["melt and quench on the learned potential PET-MAD-S 1.6 (with VASP's single points, to correct its pressure), 6 runs (99 to 102 atoms): 5,235 to 7,033 s each on 4 vCPUs (AMD EPYC).", "r²SCAN+rVV10 relaxation in VASP, 6 runs (99 to 102 atoms): 268 to 722 s each on 16 vCPUs (AMD EPYC, Intel Xeon).", "r²SCAN response to a field in VASP, 4 runs (99 atoms): 411 to 848 s each on 16 vCPUs (Intel Xeon).", "r²SCAN+rVV10 force constants in VASP, 4 runs (99 atoms): 467 to 609 s each on 16 vCPUs (AMD EPYC).", "r²SCAN+rVV10 elastic constants in VASP, 6 runs (99 to 102 atoms): 472 to 751 s each on 16 vCPUs (AMD EPYC, Intel Xeon).", "HSE06 levels in VASP, 4 runs (99 atoms): 95 to 167 s each on 16 vCPUs (AMD EPYC, Intel Xeon).", "r²SCAN optical spectrum in VASP, 4 runs (99 atoms): 291 to 743 s each on 16 vCPUs (AMD EPYC)."]}